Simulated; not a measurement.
{"formula": "La4PtO7", "space_group": "C2/m", "property": "elastic stiffness", "method": {"name": "r²SCAN, from the stresses under strains of about 1% with the atoms relaxed, at 0 K", "program": "dft", "known_error": "In our tests of r²SCAN on semiconductors and insulators without moments, the bulk modulus was typically 6% from the measured one (167 crystals), and the shear modulus 4%, mostly too high (57)."}, "notes": ["The constants are the independent ones, in Voigt's notation, with x along a and y in the plane of a and b.", "The first three moduli are a polycrystal's, as Hill's means of Reuss's and Voigt's bounds, and they give the sound speeds and the Debye temperature. The hydrostatic bulk modulus is a single crystal's, in the limit of zero pressure. The minimum conductivity is Cahill's estimate of what vibrations alone would carry in the same solid fully disordered, at high temperature, and isn't the crystal's.", "An elastically stable crystal can still have unstable vibrations.", "The values leave out spin–orbit coupling."], "caution": "The crystal's structure or ground state is in some doubt; see the notes after the results.", "structure": {"cell": {"a": 13.441, "b": 4.053, "c": 9.372, "beta": 132.99}, "sites": [["La", "4i", 0.2497, 0, 0.8395], ["La", "4i", 0.4159, 0, 0.6142], ["Pt", "2a", 0, 0, 0], ["O", "2b", 0, 0.5, 0], ["O", "4i", 0.0893, 0, 0.891], ["O", "4i", 0.2022, 0, 0.5525], ["O", "4i", 0.3693, 0, 0.3067]], "relaxed_in": "r²SCAN", "starting_structure": "a calculated one, made by putting other elements into a structure from the Materials Project or the Crystallography Open Database and relaxing it with the learned potential PET-OMat"}, "values": {"bulk_modulus_GPa": 128, "shear_modulus_GPa": 57.4, "young_modulus_GPa": 150, "poisson_ratio": 0.3, "elastically_stable": true, "elastic_constants_GPa": {"C11": 248, "C12": 115, "C13": 90.2, "C22": 291, "C23": 64.1, "C33": 147, "C44": 38.4, "C55": 57.9, "C66": 77.8, "C15": -6.6, "C25": -5.6, "C35": 16.5, "C46": -18.5}, "density_g_per_cm3": 7.67, "hydrostatic_bulk_modulus_GPa": 119, "bulk_modulus_bounds_GPa": [119, 136], "shear_modulus_bounds_GPa": [52.1, 62.7], "universal_anisotropy_index": 1.2, "bulk_over_shear_modulus": 2.23, "young_moduli_along_x_y_z_GPa": [168, 233, 106], "linear_compressibilities_along_x_y_z_per_TPa": [1.23, 1.73, 5.42], "longitudinal_sound_speed_km_per_s": 5.16, "transverse_sound_speed_km_per_s": 2.73, "mean_sound_speed_km_per_s": 3.06, "debye_temperature_K": 364, "minimum_lattice_thermal_conductivity_W_per_m_K": 0.95}, "ground_state": {"method": "r²SCAN", "program": "dft", "energy_above_hull_meV_per_atom": 14, "magnetic_order": "none"}, "notes_on_the_results": {"notes": ["The remaining notes are on the crystal's structure and ground state.", "The crystal lies 14 meV per atom above another structure of this formula, one built by analogy in space group P-1.", "In our tests on compounds of Rh, Ir, Pd, Pt or Au with oxygen or a halogen, so narrow a gap in r²SCAN was typically 45 to 65% narrower than HSE06's, which may itself be too wide."]}, "run_times": {"this_property": ["r²SCAN relaxation in a fixed cell for the elastic constants, 9 runs (12 atoms, 300 k-points): from 17 s (3 steps) to 33 s (5 steps) on 16 vCPUs (AMD EPYC), summing to 4.1 min."]}}